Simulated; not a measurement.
{"formula": "Ba2ZnF7", "space_group": "C2/c", "property": "Bader charges", "method": {"name": "r²SCAN, with Bader's analysis of the density", "program": "our DFT code", "known_error": "In our tests on over 100 crystals, our DFT code's and VASP's mean charges of an element differed by 0.01 e in the median, and by about 0.3 e at most, in perchlorates, where our DFT code's match a calculation with all the electrons."}, "notes": ["Sites are numbered by element in the order of the structure's list, and are given only where an element's atoms differ by 0.05 e or more.", "A Bader charge is not an oxidation state: in a salt it's usually smaller, and in an alloy it also counts how the atoms share the space.", "Our own script averages the atoms' charges, and gives any maximum of the density on a bond between two like atoms of a non-metal or metalloid to those atoms.", "Electrons between the atoms, as in an electride, count as an atom's unless the density has a maximum there.", "The remaining notes are on the crystal's structure and ground state.", "Without a U, r²SCAN can turn an insulating oxide or halide with moments into a metal.", "r²SCAN can give a metal moments that are too large, or that the real one lacks, and can choose the wrong order."], "values": {"mean_charges_e": {"Ba": 1.74, "Zn": 1.63, "F": -0.73}, "charges_of_unlike_sites_e": {"F1": -0.76, "F2": -0.72, "F3": -0.71, "F4": -0.75}, "mean_basin_volumes_Å3": {"Ba": 23.4, "Zn": 8.7, "F": 14.5}}, "structure": {"cell": {"a": 11.606, "b": 9.198, "c": 7.232, "beta": 125.48}, "sites": [["Ba", "8f", 0.1625, 0.1434, 0.1848], ["Zn", "4e", 0, 0.5105, 0.25], ["F", "4e", 0, 0.9696, 0.25], ["F", "8f", 0.0516, 0.3704, 0.4742], ["F", "8f", 0.146, 0.356, 0.9212], ["F", "8f", 0.2357, 0.1092, 0.6057]], "relaxed_in": "r²SCAN", "starting_structure": "a calculated one from the Alexandria database"}, "ground_state": {"method": "r²SCAN", "program": "our DFT code", "energy_above_hull_meV_per_atom": 86, "magnetic_order": "ferromagnetic"}, "run_times": {"this_property": ["Our DFT code, r²SCAN single point with Bader charges (20 atoms, 320 k-points, spin-polarised): 80 s on 16 vCPUs (AMD EPYC)."]}}